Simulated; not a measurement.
{"formula": "C28H24N6NiO4S4", "space_group": "P-1", "property": "orbital make-up of the electronic states", "method": {"name": "r²SCAN+rVV10, with Löwdin's projections of the states", "program": "our DFT code", "known_error": "In our tests on 61 crystals, our DFT code and VASP agreed within 0.05 eV on a centre and 1 point on a share nine times in ten, but another choice of orbitals often changes a share by 10 to 60% of itself, and typically moves a centre by 0.1 eV, or by 0.3 for an early metal's d and 0.7 for a metal's p."}, "notes": ["Our DFT code projects the states on free atoms' orbitals, made orthogonal by Löwdin's method, and our own script averages over energy, so counts and shares are approximate.", "A shell's centre is the mean energy of the middle 80% of its filled states, over all its element's atoms, and its marks are the means around their 10% and 90% points. Its count includes its share of the bonds, so a formally empty shell has one too.", "Energies are from the valence-band top, and states are counted down to −12 eV. A shell may have gaps between its marks, so its centre is a mean and needn't be a level. Weight in a distant band can pull a mark far out, and the centre too.", "The shares of the highest filled and the lowest empty state are means over any states that are degenerate with them. Those within 0.3 eV can differ, since a flatter band nearby can outweigh that state.", "The rest of the states lies in shells that aren't named, such as most elements' outer s, or in no orbital, as between the atoms. Most metals' empty p shells aren't projected on, so their neighbours' counts and shares take in part of that weight."], "caution": "Some of these results are doubtful; see the notes after them.", "values": {"filled_shells": {"N 2p": {"electrons_per_atom": 3.2, "centre_eV": -5.43, "lower_mark_eV": -8.6, "upper_mark_eV": -3.4}, "H 1s": {"electrons_per_atom": 0.6, "centre_eV": -7.4, "lower_mark_eV": -10.3, "upper_mark_eV": -4.9}, "Ni 3d": {"electrons_per_atom": 8.7, "centre_eV": -1.93, "lower_mark_eV": -4.3, "upper_mark_eV": -0.6}, "C 2p": {"electrons_per_atom": 2.5, "centre_eV": -6.33, "lower_mark_eV": -10.1, "upper_mark_eV": -2.9}, "O 2p": {"electrons_per_atom": 4.8, "centre_eV": -6.08, "lower_mark_eV": -10.0, "upper_mark_eV": -3.2}, "S 3p": {"electrons_per_atom": 4.3, "centre_eV": -3.63, "lower_mark_eV": -7.0, "upper_mark_eV": -1.3}}, "shares_within_0.3_eV_of_the_valence_band_top_percent": {"S 3p": 48, "Ni 3d": 35, "C 2p": 10, "N 2p": 4, "O 2p": 1, "the rest": 1}, "shares_within_0.3_eV_of_the_conduction_band_bottom_percent": {"C 2p": 73, "N 2p": 19, "O 2p": 2, "H 1s": 2, "S 3p": 1, "Ni 3d": 1, "the rest": 3}, "shares_of_the_highest_filled_state_percent": {"S 3p": 50, "Ni 3d": 33, "C 2p": 11, "N 2p": 4, "the rest": 1}, "shares_of_the_lowest_empty_state_percent": {"C 2p": 73, "N 2p": 19, "O 2p": 3, "H 1s": 1, "the rest": 4}}, "structure": {"cell": {"a": 8.477, "b": 9.085, "c": 9.691, "alpha": 81.33, "beta": 76.86, "gamma": 84.75}, "sites": [["N", "2i", 0.0267, 0.5415, 0.6739], ["N", "2i", 0.2758, 0.0872, 0.6482], ["N", "2i", 0.3189, 0.4389, 0.9712], ["H", "2i", 0.0464, 0.0693, 0.6062], ["H", "2i", 0.1159, 0.2535, 0.5778], ["H", "2i", 0.2091, 0.6933, 0.2504], ["H", "2i", 0.1259, 0.5772, 0.3698], ["H", "2i", 0.1978, 0.1267, 0.4531], ["H", "2i", 0.2068, 0.7763, 0.4393], ["H", "2i", 0.2395, 0.29, 0.7229], ["H", "2i", 0.3624, 0.2597, 0.1875], ["H", "2i", 0.3825, 0.6174, 0.5159], ["H", "2i", 0.4025, 1.0148, 0.1237], ["H", "2i", 0.4176, 0.4475, 0.3293], ["H", "2i", 0.4447, 0.2369, 0.871], ["Ni", "1a", 0, 0, 0], ["C", "2i", 0.0341, 0.6189, 0.757], ["C", "2i", 0.0455, 0.7173, 0.8528], ["C", "2i", 0.1498, 0.6865, 0.9448], ["C", "2i", 0.15, 0.1374, 0.565], ["C", "2i", 0.2428, 0.5509, 0.9575], ["C", "2i", 0.3089, 0.1839, 0.7272], ["C", "2i", 0.323, 0.8366, 0.5682], ["C", "2i", 0.3544, 0.9462, 0.6479], ["C", "2i", 0.4091, 0.6988, 0.5771], ["C", "2i", 0.4252, 0.1525, 0.81], ["C", "2i", 0.4469, 0.2339, 0.2577], ["C", "2i", 0.4785, 0.3372, 0.336], ["C", "2i", 0.4725, 0.9084, 0.7341], ["C", "2i", 0.4937, 0.9847, 0.187], ["O", "2i", 0.2138, 0.6451, 0.3468], ["O", "2i", 0.2113, 0.8652, 0.4887], ["S", "2i", 0.0715, 0.1165, 0.1521], ["S", "2i", 0.1694, 0.8205, 0.0486]], "relaxed_in": "r²SCAN+rVV10", "starting_structure": "a measured one from the Crystallography Open Database"}, "ground_state": {"method": "r²SCAN+rVV10", "program": "our DFT code", "energy_above_hull_meV_per_atom": 255, "magnetic_order": "none"}, "notes_on_the_results": {"notes": ["What a shell has below the lowest energy that is counted, as in the 2s bands of N, O and F, is left out, so its count can be short. That limit may run through a band here, so the marks and centres of H 1s and C 2p may depend on it.", "The remaining notes are on the crystal's structure and ground state.", "Its volume ends 6% smaller than in the measured structure from which it began. The calculation leaves out thermal and zero-point expansion.", "In our tests on crystals of molecules, so narrow a gap in r²SCAN+rVV10 was typically 40 to 50% narrower than HSE06's."]}, "run_times": {"this_property": ["Our DFT code, r²SCAN+rVV10 single point with density of states (67 atoms, 48 k-points, 294-point k-mesh for the density of states): 5.7 min on 16 vCPUs (Intel Xeon)."]}}